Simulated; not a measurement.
{"formula": "Ba2PbB6O12", "space_group": "R-3c", "property": "Bader charges", "method": {"name": "r²SCAN, with Bader's analysis of the density", "program": "our DFT code", "known_error": "In our tests on over 100 crystals, our DFT code's and VASP's mean charges of an element differed by 0.01 e in the median, and by about 0.3 e at most, in perchlorates, where our DFT code's match a calculation with all the electrons."}, "notes": ["Sites are numbered by element in the order of the structure's list, and are given only where an element's atoms differ by 0.05 e or more.", "A Bader charge is not an oxidation state: in a salt it's usually smaller, and in an alloy it also counts how the atoms share the space.", "Our own script averages the atoms' charges, and gives any maximum of the density on a bond between two like atoms of a non-metal or metalloid to those atoms.", "The values leave out spin–orbit coupling.", "The remaining notes are on the crystal's structure and ground state.", "The gap in r²SCAN is typically 20 to 30% too narrow, by our tests.", "With spin–orbit coupling a gap in r²SCAN is usually too narrow, so it needn't be nearer the real one than the gap without."], "values": {"mean_charges_e": {"Ba": 1.69, "Pb": 1.5, "B": 2.41, "O": -1.61}, "charges_of_unlike_sites_e": {"O1": -1.57, "O2": -1.65}, "mean_basin_volumes_Å3": {"Ba": 25.3, "Pb": 22.0, "B": 1.6, "O": 16.6}}, "structure": {"cell": {"a": 7.225, "c": 37.337}, "sites": [["Ba", "12c", 0, 0, 0.1484], ["Pb", "6a", 0, 0, 0.25], ["B", "36f", 0.0389, 0.2134, 0.4599], ["O", "36f", 0.0067, 0.2638, 0.7961], ["O", "36f", 0.0372, 0.2069, 0.5413]], "relaxed_in": "r²SCAN", "starting_structure": "a calculated one from the Materials Project"}, "ground_state": {"method": "r²SCAN", "program": "our DFT code", "energy_above_hull_meV_per_atom": 9, "magnetic_order": "none"}, "run_times": {"this_property": ["Our DFT code, r²SCAN single point with Bader charges (42 atoms, 75 k-points): 32 s on 16 vCPUs (AMD EPYC)."]}}